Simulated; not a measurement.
{"formula": "Ti5NbZn2", "space_group": "I4/mmm", "property": "relaxed structure and formation energy", "method": {"name": "r²SCAN", "program": "dft", "known_error": "On alloys and other crystals with few anions or none in our tests, it missed measured formation enthalpies by 0.05 eV per atom and volumes by 1.5% on average. Its competing phases and elements may have used any of our builds. Put on one zero, their energies agreed within 0.13 meV per atom in nine of ten, but about one magnetic run in fifty ended in another state."}, "notes": ["A learned potential took the relaxation's first steps, and DFT finished it. No distortion of lower symmetry was looked for, except any that an order of spins or orbitals brings, so the crystal may be unstable against one.", "The hull is built from a list of measured and predicted phases of these elements, in the same method. Most of those were relaxed by a learned potential and then loosely by DFT, which in a few left the potential's cell as it was.", "In our tests the cohesive energies of 22 transition metals missed by 0.4 eV per atom on average, and a compound carries its elements' errors in proportion.", "The states at the Fermi level are averaged over about 0.1 eV.", "A label such as Ti1 counts that element's sites, in the structure's order.", "The formation energy is relative to ω-Ti (lower in r²SCAN than its usual form), bcc Nb and hcp Zn.", "Our list of phases has no other structure of this formula, so none was compared.", "r²SCAN can give a metal moments that are too large, or that the real one lacks, and can choose the wrong order."], "values": {"formation_energy_eV_per_atom": -0.084, "energy_above_hull_meV_per_atom": 51, "cohesive_energy_eV_per_atom": 4.18, "band_gap_eV": 0.0, "states_at_fermi_level_per_eV_per_atom": 1.09, "unenhanced_sommerfeld_coefficient_mJ_per_K2_per_mol_of_atoms": 2.57, "density_g_per_cm3": 5.83, "volume_Å3_per_atom": 16.49, "magnetic_order": "ferromagnetic", "kind_of_order_is_decided_in_this_method": true, "net_moment_μB_per_formula_unit": 2.92, "dimensions_of_bonding": 3, "is_polar": false, "nearest_neighbours_Å": {"Ti–Zn": 2.76, "Ti–Nb": 2.79, "Ti–Ti": 2.79}, "neighbours": {"Ti1": "8 Ti at 2.79 Å, 2 Zn at 3.11 Å and 4 Nb at 3.25 Å", "Ti2": "4 Zn (2 at 2.76 and 2 at 2.77 Å), 8 Ti at 2.79 to 3.25 Å and 2 Nb at 2.79 Å", "Nb": "12 Ti (8 at 2.79 and 4 at 3.25 Å) and 2 Zn at 3.14 Å", "Zn": "9 Ti (4 at 2.76, 4 at 2.77 and 1 at 3.11 Å), 1 Nb at 3.14 Å and 4 Zn at 3.25 Å"}, "lowest_mixture_of_other_formulas": [{"formula": "Ti2Zn", "space_group": "I4/mmm", "share_of_atoms": 0.75, "formation_energy_eV_per_atom": -0.18, "structure_is_from": "the Materials Project"}, {"formula": "Nb", "share_of_atoms": 0.125}, {"formula": "Ti", "share_of_atoms": 0.125}], "energy_above_that_mixture_meV_per_atom": 51}, "structure": {"cell": {"a": 4.593, "c": 12.506}, "sites": [["Ti", "2a", 0, 0, 0], ["Ti", "8g", 0, 0.5, 0.1268], ["Nb", "2b", 0, 0, 0.5], ["Zn", "4e", 0, 0, 0.2489]], "relaxed_in": "r²SCAN", "before_relaxation": {"source": "a calculated one from the Alexandria database", "space_group": "I4/mmm", "cell": {"a": 4.506, "c": 13.091}, "sites": [["Ti", "2a", 0, 0, 0], ["Ti", "8g", 0, 0.5, 0.1267], ["Nb", "2b", 0, 0, 0.5], ["Zn", "4e", 0, 0, 0.2492]]}}, "run_times": {"relaxation_and_ground_state": ["The learned potential PET-MAD, first guess at the structure, which DFT may not use (8 atoms): 11 s on 4 vCPUs (AMD EPYC).", "r²SCAN single point, 9 runs: from 6 s (8 atoms, 243 k-points, light settings) to 33 s (8 atoms, 800 k-points, spin-polarised) on 4 vCPUs (AMD EPYC), summing to 2.2 min.", "r²SCAN single point, 6 runs (spin-polarised): from 14 s (8 atoms, 1,024 k-points) to 2.5 min (32 atoms, 256 k-points) on 16 vCPUs (AMD EPYC), summing to 5.2 min.", "r²SCAN relaxation, 2 runs (spin-polarised, 8 steps): 26 s (8 atoms, 288 k-points) and 4.2 min (32 atoms, 90 k-points) on 16 vCPUs (AMD EPYC).", "r²SCAN single point with band energies (8 atoms, 1,024 k-points, bands at 153 k-points, spin-polarised): 16 s on 16 vCPUs (AMD EPYC).", "Together these used 2.9 vCPU-hours."]}}